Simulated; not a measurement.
{"material": "amorphous SiO₂/largely crystalline HfO₂ with an oxide layer of 75% Sc and 25% Gd", "family": "dipole layers between amorphous silica and largely crystalline hafnia", "design": {"dopant": "Sc", "codopant": "Gd", "share": 25}, "added_cations_1e14_per_cm2": {"Gd": 1.81, "Sc": 5.44}, "method": "Learned potentials made this structure. NEP89 quenched the two films, and PET-MAD relaxed them, and then, with every mass set to 25 u, melted the middle of the stack at 5000 K, held it at 3200 K for 4.5 ps, cooled it to 1400 K in 9 ps and then to 100 K, and relaxed it. r²SCAN in VASP at 420 eV (PAW, Γ point, dipole correction) then relaxed it for up to 12 steps, towards 0.12 eV/Å. Atoms tagged 0 stayed where the potentials put them, and those tagged 2 moved as one body. A threshold shift is the vacuum step of a blank, which is the same stack with a layer of HfO₂, less this stack's. The learned potential is poor for open 4f shells, so it melted Y in place of Gd, and only the DFT relaxation tells the two apart. There Gd is trivalent, with its 4f electrons held in the core, so their levels are left out of the gap. Our DFT code has no PAW file of Eu, Gd or Yb with 4f in the core, so VASP calculated these cells. The undoped ones are our DFT code's.", "check_against_measurements": "This method missed its check: for six elements, differences between mean shifts were 0.32 V off, where 0.25 was allowed and predicting no change gives 0.44. That supports a large change's direction, and not its size. The other quantities are unchecked. Measured with Gd alone, in other stacks: about −0.35 V from a cap of unknown dose, though +0.11 V without the gate's silicon overlayer (Caraveo-Frescas et al., Applied Physics Letters, 2012). Measured with Sc alone, in other stacks: −0.05 V for a whole film of its oxide, with fixed charge taken out (Adachi et al., ECS Transactions 11(4), 157, 2007).", "limits": "There is no silicon channel, gate metal or fixed charge, and the layer was put at the interface by hand. The potentials have no explicit long-range electrostatics. PET-MAD's energies favour large dipoles more than r²SCAN's do, so it probably exaggerates differences between layers. The slab's free faces can set its gap. The melt's height is fixed by an assumed volume for each oxide, which the added thickness mostly repeats.", "note": "This is one small glass. Its step scatters from glass to glass by 0.6 to 1.2 V, depending on the layer, so only the mean of many is a prediction. A state's shares are of its weight inside VASP's PAW spheres, and another division would give other shares.", "zero_of_the_shifts": "The blank only adds HfO₂ to HfO₂, which should shift nothing, yet its vacuum step lies 0.26 ± 0.05 V from that of the stack with no layer, for an unknown cause. So the zero of these shifts is unsure by about that much, and those from the blank were mostly more negative than the measured ones.", "threshold_shift_of_all_cells_V": {"mean": -0.302, "standard_error": 0.073, "cells": 128, "mean_from_the_stack_with_no_layer": -0.037}, "r2SCAN": {"vacuum_step_hafnia_less_silica_eV": -1.148, "slab_gap_eV": 4.149, "highest_filled_state_shares": {"Si": 0.0, "O": 0.94, "Hf": 0.06, "Sc": 0.0, "Gd": 0.0}, "lowest_empty_state_shares": {"Si": 0.01, "O": 0.06, "Hf": 0.13, "Sc": 0.76, "Gd": 0.03}, "threshold_shift_V": -1.157, "largest_force_left_eV_per_angstrom": 0.093, "dopants": {"Gd": {"effective_coordination_number": 5.58, "oxygen_bond_angstrom": 2.316, "share_of_its_oxygens_on_Si": 0.5, "share_of_its_oxygens_on_Hf": 0.67}, "Sc": {"effective_coordination_number": 4.98, "oxygen_bond_angstrom": 2.09, "share_of_its_oxygens_on_Si": 0.8, "share_of_its_oxygens_on_Hf": 0.32}}, "Si_O_Si_bridges": 37, "oxygens_on_one_Si": 22, "O_O_bonds": 0}, "structure_from_the_learned_potentials": {"cell_angstrom": [10.5, 10.5, 29.0], "elements": "Si O Si Si Si O O Si O O Si O O O O O Si O Si O O O O Si O Si Si O O O O Si O O O Si Si Si O O O Si Si Si Si O Si O O O O O O Si O O Si O O O O O O O O O Si O O Si O O Hf Hf O O O O Hf O Hf O O O O O O O Hf O O O O Hf Hf O O O Hf Hf O O Hf Hf O O O Hf O O O O O O O Hf Hf O Hf O O O O O O O O Hf O Hf O Hf Hf O O Hf O Hf O Hf O Hf Hf O O O O O O Sc Gd O O O Gd O O Sc Sc O Sc Sc Sc O", "tags": "00010100000110000111010101100011010000111011011010101100001101001110101121222121112211121121222212212221221122112221221111221112121121122122111111111111111111111111", "positions_angstrom": [[4.517, 4.554, 6.341], [3.075, 4.313, 7.034], [4.161, 9.939, 6.358], [5.247, 6.881, 11.222], [8.043, 7.101, 6.423], [3.996, 0.36, 10.413], [4.951, 3.144, 5.684], [3.866, 0.668, 8.839], [1.1, 3.578, 8.701], [8.564, 9.489, 8.789], [5.426, 1.963, 6.701], [0.094, 0.005, 10.323], [7.416, 0.216, 13.621], [9.339, 2.092, 8.429], [1.422, 2.11, 6.593], [8.844, 5.83, 5.827], [1.598, 0.598, 7.174], [5.416, 8.535, 11.201], [3.043, 4.484, 15.26], [6.28, 0.623, 11.175], [9.036, 8.365, 6.485], [3.635, 6.583, 11.283], [6.899, 2.22, 7.267], [2.39, 8.215, 15.064], [2.257, 0.732, 8.652], [2.612, 7.514, 12.101], [9.38, 9.496, 10.206], [7.51, 6.721, 7.921], [4.508, 1.939, 8.055], [8.569, 0.456, 6.532], [9.23, 6.987, 12.993], [9.664, 2.919, 12.058], [5.689, 4.797, 7.448], [0.028, 9.143, 12.826], [2.621, 10.382, 6.138], [6.006, 6.187, 8.22], [9.541, 4.578, 6.542], [8.461, 1.982, 7.048], [1.146, 6.734, 12.239], [5.799, 6.205, 9.842], [9.844, 7.946, 10.53], [9.264, 9.726, 7.322], [5.033, 10.112, 11.425], [4.117, 1.173, 13.781], [1.624, 3.633, 7.148], [9.077, 7.147, 15.818], [9.024, 8.584, 16.473], [5.227, 0.574, 5.886], [2.386, 8.939, 11.459], [0.638, 4.596, 6.283], [3.165, 7.702, 13.648], [5.017, 7.252, 7.499], [9.096, 9.785, 15.409], [10.339, 7.714, 12.05], [9.304, 4.631, 8.176], [4.519, 5.859, 5.35], [5.155, 7.275, 5.872], [0.322, 10.137, 7.367], [1.848, 4.604, 14.14], [1.188, 7.125, 15.327], [6.736, 7.377, 5.489], [0.354, 1.869, 12.328], [4.384, 8.617, 5.451], [4.37, 9.854, 7.997], [8.224, 2.154, 12.012], [9.79, 3.67, 10.632], [7.585, 0.671, 12.094], [8.979, 3.137, 6.026], [2.226, 2.676, 17.952], [10.008, 3.449, 9.061], [2.693, 5.33, 16.59], [5.847, 6.201, 12.59], [3.71, 2.78, 22.13], [1.969, 3.855, 19.445], [8.953, 1.369, 21.645], [3.712, 1.408, 23.604], [1.963, 3.898, 21.828], [3.712, 9.129, 20.103], [0.211, 2.784, 22.125], [8.627, 3.487, 17.841], [5.606, 9.567, 19.554], [9.29, 0.639, 18.264], [5.459, 1.37, 21.644], [3.708, 6.668, 23.575], [2.358, 0.114, 17.895], [0.616, 5.234, 18.767], [5.478, 0.32, 17.903], [1.965, 9.155, 21.816], [5.368, 4.024, 19.584], [7.576, 1.673, 16.325], [7.211, 4.228, 23.649], [9.019, 6.37, 18.338], [3.707, 4.226, 23.65], [0.214, 8.038, 22.096], [5.459, 5.376, 23.214], [8.959, 3.895, 21.833], [7.743, 8.87, 17.467], [3.716, 9.464, 23.634], [8.964, 0.114, 23.222], [0.3, 6.449, 17.199], [5.458, 3.896, 21.838], [0.213, 4.228, 23.643], [7.213, 8.035, 22.1], [3.81, 1.693, 17.216], [0.21, 6.668, 23.568], [5.456, 6.623, 21.622], [5.382, 2.872, 17.933], [9.091, 4.562, 19.46], [5.468, 9.153, 21.819], [1.963, 6.628, 21.618], [3.081, 2.876, 15.541], [4.444, 5.037, 14.621], [7.208, 1.41, 23.606], [0.215, 9.466, 23.634], [0.213, 1.409, 23.595], [8.897, 9.519, 19.378], [3.715, 8.036, 22.098], [7.208, 6.668, 23.577], [7.422, 1.727, 18.359], [5.756, 6.28, 16.662], [7.252, 2.998, 19.979], [3.735, 2.916, 20.1], [8.955, 6.624, 21.619], [7.217, 9.465, 23.64], [6.916, 5.385, 19.373], [3.808, 5.272, 19.107], [7.29, 0.23, 19.767], [1.962, 5.376, 23.207], [4.474, 0.788, 15.372], [7.208, 2.782, 22.131], [0.116, 3.212, 20.046], [7.016, 6.902, 18.132], [8.96, 5.376, 23.209], [8.377, 9.837, 11.504], [7.274, 8.224, 19.909], [5.466, 0.114, 23.223], [1.966, 1.372, 21.643], [8.812, 3.297, 15.78], [8.963, 9.153, 21.817], [1.966, 0.114, 23.22], [5.242, 7.93, 18.472], [1.98, 9.198, 19.231], [3.858, 6.648, 17.625], [10.189, 4.878, 15.981], [10.297, 8.718, 17.499], [10.41, 2.051, 15.391], [4.592, 10.306, 12.973], [0.179, 8.856, 20.045], [1.788, 9.671, 15.232], [0.028, 5.739, 14.171], [6.491, 10.385, 15.674], [2.081, 7.544, 18.143], [3.77, 7.932, 15.934], [7.409, 4.067, 14.659], [0.473, 0.32, 16.569], [5.001, 2.442, 13.312], [6.688, 8.375, 14.662], [5.246, 7.032, 14.708], [5.891, 4.176, 13.5], [9.876, 3.917, 13.333], [1.236, 2.66, 14.025], [1.282, 0.031, 11.898], [8.431, 8.848, 13.676], [2.547, 1.258, 13.36]]}, "structure_after_r2SCAN": {"cell_angstrom": [10.5, 10.5, 29.0], "elements": "Si O Si Si Si O O Si O O Si O O O O O Si O Si O O O O Si O Si Si O O O O Si O O O Si Si Si O O O Si Si Si Si O Si O O O O O O Si O O Si O O O O O O O O O Si O O Si O O Hf Hf O O O O Hf O Hf O O O O O O O Hf O O O O Hf Hf O O O Hf Hf O O Hf Hf O O O Hf O O O O O O O Hf Hf O Hf O O O O O O O O Hf O Hf O Hf Hf O O Hf O Hf O Hf O Hf Hf O O O O O O Sc Gd O O O Gd O O Sc Sc O Sc Sc Sc O", "tags": "00010100000110000111010101100011010000111011011010101100001101001110101121222121112211121121222212212221221122112221221111221112121121122122111111111111111111111111", "positions_angstrom": [[4.517, 4.554, 6.341], [3.075, 4.313, 7.034], [4.161, 9.939, 6.358], [5.284, 6.777, 11.201], [8.043, 7.101, 6.423], [3.995, 0.322, 10.408], [4.951, 3.144, 5.684], [3.866, 0.668, 8.839], [1.1, 3.578, 8.701], [8.564, 9.489, 8.789], [5.426, 1.963, 6.701], [0.152, -0.091, 10.249], [7.436, 0.118, 13.552], [9.339, 2.092, 8.429], [1.422, 2.11, 6.593], [8.844, 5.83, 5.827], [1.598, 0.598, 7.174], [5.429, 8.431, 11.146], [3.069, 4.315, 15.134], [6.299, 0.494, 11.09], [9.036, 8.365, 6.485], [3.685, 6.451, 11.234], [6.899, 2.22, 7.267], [2.439, 8.045, 14.995], [2.257, 0.732, 8.652], [2.643, 7.392, 12.017], [9.421, 9.424, 10.17], [7.51, 6.721, 7.921], [4.508, 1.939, 8.055], [8.569, 0.456, 6.532], [9.26, 6.868, 12.884], [9.664, 2.816, 12.02], [5.689, 4.797, 7.448], [0.096, 9.003, 12.723], [2.621, 10.382, 6.138], [6.006, 6.187, 8.22], [9.541, 4.578, 6.542], [8.461, 1.982, 7.048], [1.185, 6.607, 12.107], [5.844, 6.119, 9.827], [9.863, 7.859, 10.438], [9.264, 9.726, 7.322], [5.036, 10.004, 11.374], [4.131, 1.04, 13.724], [1.624, 3.633, 7.148], [9.15, 6.925, 15.692], [9.117, 8.379, 16.328], [5.227, 0.574, 5.886], [2.461, 8.824, 11.37], [0.638, 4.596, 6.283], [3.183, 7.564, 13.563], [5.017, 7.252, 7.499], [9.168, 9.598, 15.29], [10.379, 7.577, 11.945], [9.304, 4.631, 8.176], [4.519, 5.859, 5.35], [5.155, 7.275, 5.872], [0.322, 10.137, 7.367], [1.853, 4.477, 14.043], [1.237, 6.955, 15.259], [6.736, 7.377, 5.489], [0.355, 1.757, 12.241], [4.384, 8.617, 5.451], [4.37, 9.854, 7.997], [8.216, 2.068, 11.937], [9.788, 3.642, 10.633], [7.586, 0.581, 12.029], [8.979, 3.137, 6.026], [2.188, 2.407, 17.752], [10.008, 3.449, 9.061], [2.746, 5.143, 16.486], [5.909, 6.092, 12.547], [3.776, 2.381, 21.905], [2.037, 3.571, 19.264], [9.019, 0.97, 21.42], [3.778, 1.008, 23.38], [2.029, 3.499, 21.603], [3.804, 8.696, 19.923], [0.277, 2.384, 21.901], [8.747, 3.226, 17.755], [5.676, 9.278, 19.393], [9.397, 0.366, 18.208], [5.525, 0.97, 21.419], [3.774, 6.268, 23.351], [2.489, -0.133, 17.878], [0.683, 4.99, 18.673], [5.505, 0.089, 17.806], [2.031, 8.755, 21.591], [5.435, 3.751, 19.396], [7.683, 1.448, 16.241], [7.277, 3.829, 23.424], [9.116, 6.149, 18.228], [3.773, 3.826, 23.426], [0.28, 7.639, 21.872], [5.525, 4.977, 22.989], [9.025, 3.496, 21.609], [7.829, 8.622, 17.329], [3.782, 9.065, 23.41], [9.029, -0.286, 22.997], [0.392, 6.248, 17.126], [5.524, 3.496, 21.614], [0.279, 3.829, 23.418], [7.279, 7.635, 21.876], [3.872, 1.48, 17.138], [0.276, 6.268, 23.343], [5.522, 6.224, 21.397], [5.416, 2.673, 17.729], [9.225, 4.346, 19.324], [5.534, 8.753, 21.594], [2.029, 6.228, 21.393], [3.091, 2.703, 15.402], [4.456, 4.872, 14.475], [7.274, 1.011, 23.381], [0.281, 9.066, 23.41], [0.278, 1.01, 23.371], [8.967, 9.189, 19.24], [3.781, 7.636, 21.873], [7.274, 6.269, 23.352], [7.584, 1.44, 18.251], [5.8, 6.042, 16.502], [7.244, 2.666, 19.819], [3.794, 2.583, 19.867], [9.021, 6.225, 21.394], [7.283, 9.066, 23.415], [6.989, 5.075, 19.121], [3.868, 4.994, 18.958], [7.365, -0.099, 19.595], [2.028, 4.977, 22.982], [4.484, 0.639, 15.309], [7.274, 2.382, 21.906], [0.196, 2.913, 19.855], [7.11, 6.622, 17.927], [9.026, 4.976, 22.984], [8.431, 9.769, 11.464], [7.348, 7.902, 19.729], [5.532, -0.286, 22.998], [2.032, 0.972, 21.418], [8.874, 3.106, 15.694], [9.029, 8.754, 21.592], [2.032, -0.286, 22.996], [5.367, 7.671, 18.28], [2.053, 8.946, 19.165], [3.919, 6.427, 17.528], [10.244, 4.682, 15.924], [10.375, 8.492, 17.369], [10.443, 1.877, 15.293], [4.644, 10.171, 12.936], [0.238, 8.475, 19.875], [1.858, 9.51, 15.165], [0.005, 5.616, 14.129], [6.501, 10.175, 15.598], [2.15, 7.306, 18.048], [3.818, 7.731, 15.857], [7.417, 3.88, 14.637], [0.583, 0.202, 16.548], [5.038, 2.283, 13.236], [6.762, 8.196, 14.54], [5.295, 6.847, 14.607], [5.948, 3.998, 13.415], [9.847, 3.769, 13.327], [1.271, 2.524, 13.949], [1.35, -0.075, 11.816], [8.472, 8.762, 13.545], [2.574, 1.106, 13.259]]}, "run_times": ["melt and quench of 2 cells with the learned potential PET-MAD, 64 runs (164 atoms): 2,049 to 6,253 s each on 4 vCPUs (AMD EPYC, Intel Xeon).", "r²SCAN relaxation in VASP, 128 runs (164 atoms): 1,185 to 4,456 s each on 16 vCPUs (AMD EPYC, Intel Xeon).", "HSE06 single point in VASP, 4 runs (164 atoms): 1,251 to 1,996 s each on 16 vCPUs (AMD EPYC, Intel Xeon)."]}